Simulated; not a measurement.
{"formula": "MgGaF5", "space_group": "C222_1", "property": "piezoelectric response", "method": {"name": "r²SCAN, from the Berry phases and stresses of strained cells, the Born charges and the vibrations at Γ, at 0 K", "program": "dft", "known_error": "In our tests of r²SCAN on three crystals like wurtzite, d₃₃ was 2 to 20% from the measured one, and a soft crystal's coefficients, or those whose electrons' and atoms' parts largely cancel, can be much further off."}, "notes": ["The coefficients are the independent ones of one domain, in Voigt's notation, with x along a and y in the plane of a and b. e is for a held strain, and d for a free crystal. Both change sign in the inverted crystal.", "The remaining notes are on the crystal's structure and ground state.", "The gap of a halide in r²SCAN is typically 25 to 35% too narrow, by our tests."], "values": {"largest_longitudinal_e_C_per_m2": 0.18, "largest_longitudinal_d_pC_per_N": 1.4, "largest_shear_d_pC_per_N": 7.5, "size_of_hydrostatic_d_pC_per_N": 0.0, "largest_longitudinal_g_mV_m_per_N": 24.5, "largest_thickness_coupling_k2_percent": 0.3, "largest_shear_thickness_coupling_k2_percent": 3.3, "largest_clamped_film_e31f_C_per_m2": 0.53, "largest_harvesting_figure_GPa": 5.0, "e_C_per_m2": {"e14": -0.2, "e25": 0.53, "e36": 0.12}, "d_pC_per_N": {"d14": -3.4, "d25": 7.5, "d36": 3.0}, "elastic_constants_GPa": {"C11": 126, "C12": 52.8, "C13": 66.1, "C22": 155, "C23": 70.4, "C33": 150, "C44": 58.5, "C55": 71.6, "C66": 39.6}}, "structure": {"cell": {"a": 4.744, "b": 14.141, "c": 4.575}, "sites": [["Mg", "4b", 0, 0.1887, 0.25], ["Ga", "4b", 0, 0.4083, 0.25], ["F", "4a", 0.6626, 0, 0], ["F", "8c", 0.1716, 0.3026, 0.0338], ["F", "8c", 0.1953, 0.1018, 0.9973]], "relaxed_in": "r²SCAN", "starting_structure": "a calculated one, made by putting other elements into a structure from the Materials Project or the Crystallography Open Database and relaxing it with the learned potential PET-OMat"}, "ground_state": {"method": "r²SCAN", "program": "dft", "energy_above_hull_meV_per_atom": 17, "magnetic_order": "none"}, "notes_on_the_results": {"notes": ["The longitudinal e is largest in size along (x, y, z) = (0.58, 0.58, 0.58), at +0.18 C/m². Of that, 0.00 comes from the electrons with the atoms held, and +0.18 from the atoms' shifts, to which the vibration at 239 cm⁻¹ (54% F and 45% Ga, by kinetic energy) gives +0.15.", "A plate's most nearly longitudinal thickness vibration has a coupling k² of up to 0.3%, with the plate's normal along (x, y, z) = (0.62, 0.58, 0.53). Along it, the static permittivity with the cell held is 6.1, and the stiffness against stretching is 162 GPa. A shear thickness vibration's k² is up to 3.3%, with the normal along (x, y, z) = (0.00, 0.76, 0.65). Its motion is along (x, y, z) = (1.00, 0.00, 0.00), with an e of 0.32 C/m² in size and a stiffness at zero field of 53.2 GPa. The static permittivity along that normal is 6.4.", "In a film that its substrate holds in the plane, the transverse coefficient e₃₁,f, which is the charge on its faces for a stretch in the plane, is up to 0.53 C/m² in size, with the film's normal along b. With that normal, e₃₁,f is −0.53 C/m² for a stretch along (x, y, z) = (0.71, 0.00, −0.71), against +0.53 for one across that. Of the −0.53, −0.05 comes from the electrons with the atoms held, and −0.48 from the atoms' shifts, to which the vibration at 239 cm⁻¹ (54% F and 45% Ga, by kinetic energy) gives −0.40. The harvesting figure e₃₁,f²/ε is up to 5.0 GPa, with the normal along b, where the film's relative permittivity is 6.4.", "In size, the largest longitudinal d is 1.4 pC/N, along (x, y, z) = (0.58, 0.58, 0.58). The largest voltage coefficient g of a plate with electrodes on its faces, which is d over the free crystal's permittivity, both along its normal, is 24.5 mV m/N, along (x, y, z) = (0.60, 0.56, 0.57). The largest shear coefficient of any cut is 7.5 pC/N in size, with the field along b, and the shear in the plane normal to the field. The crystal isn't polar, so an equal pressure on all sides gives no polarisation."]}, "run_times": {"this_property": ["r²SCAN DFPT Γ-point phonons, permittivity and Born charges with their ground state (14 atoms, 75 k-points, further k-points of its own for the field's response): 27 s on 16 vCPUs (AMD EPYC).", "r²SCAN single point with Berry-phase polarisation, 7 runs (14 atoms, 6×6×6 k-mesh): 19 to 26 s each on 4 vCPUs (AMD EPYC), summing to 2.6 min.", "Together these used 18 vCPU-minutes."]}}